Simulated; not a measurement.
{"formula": "C7H5LaO7S", "space_group": "P-1", "property": "effective masses", "method": {"name": "r²SCAN+rVV10 without spin–orbit coupling or phonons, as the bare bands' conductivity masses, averaged over each edge's carriers at 300 K", "program": "The DFT code and BoltzTraP2 26.3.1"}, "notes": ["A carrier's mass is the harmonic mean over directions.", "The distance to the next band is the least at one k-point, among the states within 0.1 eV of the edge.", "A density-of-states mass gives the effective density of states at 300 K, and can lie under the conductivity mass where a band isn't parabolic.", "Coordinates of k are in the reciprocal axes of the conventional cell.", "The remaining notes are on the crystal's structure and ground state.", "The gap in r²SCAN+rVV10 is typically 20 to 30% too narrow, by our tests."], "caution": "Some of these results are doubtful; see the notes after them.", "values": {"electron_mass_mₑ": 8.2, "electron_masses_by_direction_mₑ": {"at 12° from a": 3.7, "at 16° from [1−11]": 16, "at 17° from the normal to the ac plane": 31}, "electron_density_of_states_mass_mₑ": 9.6, "effective_density_of_conduction_states_at_300_K_per_cm3": 7.5e+20, "conduction_bottom_at": "near k = (0.44, 0.02, −0.29)", "distance_to_the_next_conduction_band_eV": 0.0, "hole_mass_mₑ": 10, "hole_masses_by_direction_mₑ": {"at 12° from [1−1−1]": 5.9, "at 17° from [111]": 10, "at 16° from [01−1]": 31}, "hole_density_of_states_mass_mₑ": 6.8, "effective_density_of_valence_states_at_300_K_per_cm3": 4.4e+20, "valence_top_at": "zone-boundary point k = (0.5, 0, −0.5)", "distance_to_the_next_valence_band_eV": 0.26}, "structure": {"cell": {"a": 6.189, "b": 8.116, "c": 9.876, "alpha": 111.6, "beta": 93.8, "gamma": 93.27}, "sites": [["La", "2i", 0.2391, 0.3524, 0.044], ["H", "2i", 0.3184, 0.9284, 0.6044], ["H", "2i", 0.3267, 0.3293, 0.4507], ["H", "2i", 0.3262, 0.8132, 0.334], ["H", "2i", 0.31, 0.7901, 0.9344], ["H", "2i", 0.4067, 0.9283, 0.0837], ["C", "2i", 0.0042, 0.194, 0.4074], ["C", "2i", 0.0066, 0.6788, 0.2887], ["C", "2i", 0.1805, 0.8469, 0.533], ["C", "2i", 0.1818, 0.3562, 0.6478], ["C", "2i", 0.1835, 0.2966, 0.4967], ["C", "2i", 0.1849, 0.7834, 0.3831], ["C", "2i", 0.3836, 0.4485, 0.7389], ["O", "2i", 0.0214, 0.6112, 0.1457], ["O", "2i", 0.0732, 0.7401, 0.8303], ["O", "2i", 0.1321, 0.0453, 0.8457], ["O", "2i", 0.2359, 0.1045, 0.1839], ["O", "2i", 0.4245, 0.4255, 0.8603], ["O", "2i", 0.4378, 0.8202, 0.0058], ["O", "2i", 0.4821, 0.4598, 0.2987], ["S", "2i", 0.0097, 0.1198, 0.2184]], "relaxed_in": "r²SCAN+rVV10", "starting_structure": "a measured one from the Crystallography Open Database"}, "ground_state": {"method": "r²SCAN+rVV10", "program": "dft", "energy_above_hull_meV_per_atom": 159, "magnetic_order": "none"}, "notes_on_the_results": {"notes": ["The conduction band comes within 0.02 eV of its bottom at the zone-boundary point k = (0.5, 0, −0.5) too."], "on_the_method": {"known_error": "We have no test on bands as narrow as its electrons' and holes', whose masses depend strongly on the functional, and whose real carriers often hop as small polarons."}}, "run_times": {"this_property": ["r²SCAN+rVV10 single point with band energies, 6 runs (42 atoms, 24 k-points): from 11 s (bands at 1 k-point) to 95 s (bands at 320 k-points) on 16 vCPUs, summing to 3.6 min.", "BoltzTraP2, band interpolation and Boltzmann transport (42 atoms, 4 bands, 348 irreducible k-points): 4 s on 4 vCPUs (AMD EPYC).", "Together these used 58 vCPU-minutes."]}}